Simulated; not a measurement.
{"formula": "Ba6Rh2As", "space_group": "C2/m", "property": "orbital make-up of the electronic states", "method": {"name": "r²SCAN+rVV10, with Löwdin's projections of the states", "program": "our DFT code", "known_error": "In our tests on 61 crystals, our DFT code and VASP agreed within 0.05 eV on a centre and 1 point on a share nine times in ten, but another choice of orbitals often changes a share by 10 to 60% of itself, and typically moves a centre by 0.1 eV, or by 0.3 for an early metal's d and 0.7 for a metal's p."}, "notes": ["Our DFT code projects the states on free atoms' orbitals, made orthogonal by Löwdin's method, and our own script averages over energy, so counts and shares are approximate.", "Densities of states are of both spins, and are converged to about 5%, except beside narrow peaks and in dips. Those at the Fermi level are averaged over about 0.1 eV, so beside a steep edge they take in its tail.", "The rest of the states lies in shells that aren't named, such as most elements' outer s, or in no orbital, as between the atoms. Most metals' empty p shells aren't projected on, so their neighbours' counts and shares take in part of that weight.", "The empty d shell of Ba is projected on for the shares, and not for the counts.", "The d shell of Ba is wide enough to take in part of the neighbours' states, so its weight at the Fermi level can be too high."], "caution": "Some of these results are doubtful; see the notes after them.", "values": {"states_at_the_fermi_level_per_eV_per_atom": 0.49, "mean_states_per_eV_per_atom_in_ranges_from_the_fermi_level": {"−1.5 to 0 eV": 0.53, "−0.3 to 0 eV": 0.57, "0 to 0.3 eV": 0.67, "0 to 1.5 eV": 0.91}, "shares_at_the_fermi_level_percent": {"Ba 5d": 63, "Rh 4d": 9, "As 4p": 4, "the rest": 24}, "states_at_the_fermi_level_per_eV_per_atom_of_its_element": {"Ba 5d": 0.46, "Rh 4d": 0.19, "As 4s": 0.005, "As 4p": 0.18}, "filled_shells": null}, "structure": {"cell": {"a": 17.283, "b": 5.279, "c": 7.773, "beta": 70.06}, "sites": [["Ba", "4i", 0.1702, 0, 0.1334], ["Ba", "4i", 0.1704, 0, 0.6267], ["Ba", "4i", 0.5002, 0, 0.7393], ["Rh", "4i", 0.3337, 0, 0.6578], ["As", "2a", 0, 0, 0]], "relaxed_in": "r²SCAN+rVV10", "starting_structure": "a calculated one from the Alexandria database"}, "ground_state": {"method": "r²SCAN+rVV10", "program": "our DFT code", "energy_above_hull_meV_per_atom": 29, "magnetic_order": "ferromagnetic", "kind_of_order_is_decided_in_this_method": false}, "notes_on_the_results": {"notes": ["Within 1.5 eV of the Fermi level the density of states, per eV and atom and averaged over about 0.1 eV, is highest (2.81) at the lower end of that range. Unaveraged, it is under 0.002, as in a gap or a very light band, from about −1.13 to −0.93 eV.", "A run for this analysis departs from the ground state's: a moment differs by 0.46 μB. So one of the two isn't converged, or they are in different states. For that reason its figures, which follow, don't count as the crystal's values. Filled states per atom, of the shells that this analysis covers, with their centre, and in brackets their mean energies around the 10% and the 90% mark: Ba 5p, 6.0 electrons at −14.13 eV (−14.61 to −13.67); Rh 4d, 9.1 electrons at −1.76 eV (−2.10 to −1.45); As 4s, 1.8 electrons at −10.03 eV (−11.14 to −9.73); As 4p, 4.9 electrons at −2.18 eV (−2.84 to −1.51). Energies are from the Fermi level, and states are counted down to −12 eV, or −17 for Ba 5p, As 4s and As 4p. A shell may have gaps between its marks, and a little weight in a distant band can pull either one far out.", "The remaining notes are on the crystal's structure and ground state.", "The crystal's relaxation moved far from the starting structure.", "The crystal's strongest bonds, judged by their lengths, formed layers before its relaxation, and now form a three-dimensional network.", "The magnetic order is undecided, since a rougher run with opposed spins, which are slight within the atomic spheres, ended near or below parallel spins and wasn't followed up. DFT often gives a metal weak moments that the real one lacks, so this one's may not be real."]}, "run_times": {"this_property": ["Our DFT code, r²SCAN+rVV10 single point with density of states, 2 runs (9 atoms, 245 k-points, 1,521-point k-mesh for the density of states, spin-polarised): 10 min each on 16 vCPUs (AMD EPYC).", "Our DFT code, r²SCAN+rVV10 single point with density of states, 2 runs (9 atoms, 968 k-points, 1,521-point k-mesh for the density of states, spin-polarised): 12 to 19 min each on 32 vCPUs.", "Together these used 22 vCPU-hours.", "Of these, the runs added for the analysis of the Fermi level (methods run: r²SCAN+rVV10) used 9.4 vCPU-hours.", "Of these, the runs added for the analysis of the shells (methods run: r²SCAN+rVV10) used 13 vCPU-hours.", "A calculation may also rest on runs that weren't added for it."]}}